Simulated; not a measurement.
{"formula": "CuScS2", "space_group": "P3m1", "property": "point defect", "of": {"defect": "S vacancy", "site": ["S", "1c", "2/3", "1/3", 0.1401]}, "method": {"name": "r²SCAN supercell at one k-point, searched from several starting structures in PBEsol, corrected for its size, and set against HSE06's band edges", "program": "VASP 6.6.1, with our DFT code for the band edges and the permittivity, and pydefect 0.10.1 for the correction", "known_error": "Seven anion vacancies' levels were 0.6 eV from measured ones on average; formation energies were 0.5 eV off for Schottky and Frenkel pairs, nearly all in halides, and a like calculation of neutral oxygen vacancies was 0.8 eV off."}, "notes": ["The remaining notes are on the crystal's structure and ground state.", "r²SCAN puts Cu's and Ag's filled d levels too high, so such a compound's gap is typically 0.6 to 1.1 eV too narrow, and can close."], "caution": "Some of these results are doubtful; see the notes after them.", "structure": {"cell": {"a": 3.735, "c": 5.997}, "sites": [["Cu", "1a", 0, 0, 0], ["Sc", "1b", "1/3", "2/3", 0.3989], ["S", "1a", 0, 0, 0.6232], ["S", "1c", "2/3", "1/3", 0.1401]], "relaxed_in": "r²SCAN", "starting_structure": "a measured one from the Crystallography Open Database"}, "values": {"host_band_gap_eV": 1.89, "stable_charges": [2, 0], "further_charges_may_be_stable": true, "transition_levels": [{"charges": "+2/0", "above_valence_band_eV": 0.66, "below_conduction_band_eV": 1.23}], "formation_energy_with_fermi_level_at_valence_band_top_eV": {"+2": 0.99, "+1": 2.17, "0": 2.32}, "formation_energy_with_fermi_level_in_mid_gap_eV": 2.32, "growth_for_these_energies": {"favours_the_defect": "most", "chemical_potentials_from_elements_at_0_K_eV": {"S": -0.96}, "in_equilibrium_with": ["elemental Cu", "solid Sc₂S₃ from the Materials Project"]}, "opposite_growth": {"chemical_potentials_from_elements_at_0_K_eV": {"S": -0.29}, "in_equilibrium_with": ["solid Sc₂S₃ from the Materials Project", "solid Cu₂ScS₄ from our own calculations"], "adds_to_formation_energy_eV": 0.67}}, "ground_state": {"method": "r²SCAN", "program": "our DFT code", "energy_above_hull_meV_per_atom": 0, "magnetic_order": "none"}, "notes_on_the_results": {"notes": ["Charges from +2 to 0 were calculated, in a supercell of 48 atoms whose images lie 9.6 Å apart. There, at one mean-value k-point, away from Γ, VASP relaxed seven defect structures with PBEsol, and then, with r²SCAN, the best at each charge that the defect held. A relaxation stops, often at its first step in the second functional, once it is predicted to gain under 4 meV more in the first or 8 meV in the second, and that gain is counted. One that runs out of steps may have up to 50 meV left. The size correction (after Kumagai and Oba) uses a static permittivity of 12 to 21 by axis. Of two sites it is on the one that is lowest at a charge of +2, by 0.13 eV in PBEsol. Its other charges were started only there, and on another site its levels may differ.", "Aligned by the mean electrostatic potential, HSE06's valence-band top lies 0.55 eV below r²SCAN's, and its conduction-band bottom 0.23 eV above r²SCAN's, whose gap is 1.11 eV with the supercell's settings. Unless it is said below, a deep level stays put while those edges move, so its depth changes by that edge's shift.", "The level (+2/0) takes more than one electron at once (negative U), and there the charge +1 lies 0.51 eV higher.", "At a charge of +2, its 3 nearest Cu (at first 2.31 Å away) move about 0.8 Å outwards, and its 3 nearest Sc (at first 2.66 Å away) move about 0.3 Å outwards. At a charge of 0, its 3 nearest Cu (at first 2.31 Å away) move about 0.65 Å inwards, and its 3 nearest Sc (at first 2.66 Å away) move about 0.05 Å outwards.", "No run was made at a negative charge, since the search stops where PBEsol shows no level of the defect's own for more electrons, so such a state isn't ruled out."]}, "run_times": {"this_property": ["Our DFT code, r²SCAN single point (4 atoms, 144 k-points): 5 s on 4 vCPUs (AMD EPYC).", "Our DFT code, HSE06 single point with band energies (4 atoms, 243 k-points, bands at 2 k-points): 26 s on 16 vCPUs (AMD EPYC).", "Our DFT code, r²SCAN single point with band energies (4 atoms, 288 k-points, bands at 4 k-points): 6 s on 4 vCPUs (AMD EPYC).", "Our DFT code, r²SCAN DFPT Γ-point phonons, permittivity and Born charges with their ground state (4 atoms, 243 k-points, further k-points of its own for the field's response): 38 s on 4 vCPUs (AMD EPYC).", "pydefect, finite-size charge corrections, 7 runs: 2 to 3 s each on 4 vCPUs (AMD EPYC), summing to 18 s.", "Its runs, timed or not, include those on the perfect crystal, and any on an element, but not those behind its hull of competing phases."]}}